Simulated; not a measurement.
{"formula": "CaFe5Si3", "space_group": "Cmcm", "property": "electric field gradients and quadrupole couplings", "method": {"name": "r²SCAN", "program": "dft", "known_error": "In our tests on 74 crystals, none a known magnet or with a U, 83 quadrupole couplings lay typically 10% from the measured ones, but small ones can be far off, and in four salts with nearly degenerate d orbitals Fe's Mössbauer splittings were mostly 1.6 to 3 times too large."}, "notes": ["The gradients are for atoms at rest. Vzz is the tensor's principal value of largest size. A coupling is the size of eQVzz/h, for the isotope's tabulated quadrupole moment Q (Stone, IAEA, INDC(NDS)-0833, 2021). A site's number counts its element's sites in the structure's order.", "The gradients are those of the magnetic state, whose order, uneven filling of the orbitals or slight distortion can give a site a gradient or an asymmetry that the structure's symmetry forbids. Where it makes a site's atoms differ, the largest is given. An NQR line leaves out the hyperfine field of that order, which would split it.", "The remaining notes are on the crystal's structure and ground state.", "r²SCAN puts the magnetic metals Cr, Fe and Co too low in energy beside many of their compounds, so one that has been made can seem unstable, most of all where that element is among its competing phases.", "r²SCAN can give a metal moments that are too large, or that the real one lacks, and can choose the wrong order."], "caution": "Some of these results are doubtful; see the notes after them.", "structure": {"cell": {"a": 3.649, "b": 12.273, "c": 11.697}, "sites": [["Ca", "4c", 0, 0.1608, 0.25], ["Fe", "4a", 0, 0, 0], ["Fe", "8f", 0, 0.1918, 0.5578], ["Fe", "8f", 0, 0.4427, 0.141], ["Si", "4c", 0, 0.8736, 0.25], ["Si", "8f", 0, 0.3796, 0.5529]], "relaxed_in": "r²SCAN", "starting_structure": "a calculated one from the Alexandria database"}, "values": {"sites": {"Ca": {"Vzz_1e21_V_per_m2": 0.65, "asymmetry": 0.03, "Vzz_axis": "along b", "isotope": "43Ca", "quadrupole_coupling_size_MHz": 0.64, "highest_NQR_line_MHz": 0.137}, "Fe1": {"Vzz_1e21_V_per_m2": 6.38, "asymmetry": 0.9}, "Fe2": {"Vzz_1e21_V_per_m2": -4.59, "asymmetry": 0.48}, "Fe3": {"Vzz_1e21_V_per_m2": -3.87, "asymmetry": 0.42}, "Si1": {"Vzz_1e21_V_per_m2": 3.23, "asymmetry": 0.17}, "Si2": {"Vzz_1e21_V_per_m2": -1.73, "asymmetry": 0.13}}}, "ground_state": {"method": "r²SCAN", "program": "dft", "energy_above_hull_meV_per_atom": 68, "magnetic_order": "ferromagnetic"}, "notes_on_the_results": {"notes": ["At Fe1, Fe2, Fe3, Si1 and Si2, a coarser mesh of k-points may change the gradient by up to a quarter, or by 0.04 × 10²¹ V/m² where it is small.", "Where the asymmetry is near 1, Vzz's sign and axis say little."]}, "run_times": {"this_property": ["r²SCAN single point with electric field gradients, 2 runs (18 atoms, spin-polarised): 85 s (324 k-points) and 3.0 min (768 k-points) on 16 vCPUs (Intel Xeon)."]}}